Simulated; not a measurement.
{"film": "WSi2", "face": "tetragonal WSi₂(112)", "precursor": "WF6", "co_reactants": ["SiH3N(CH3)2"], "about": "A calculated cycle of thermal atomic layer deposition (ALD), in growth on one face of the film itself, so it says nothing of nucleation on another material. Its values are calculated, and use a measurement only where they say so. The precursor and the process may never have been tried, and volatility wasn't calculated. * marks an adsorbed species, (g) a gas and (s) a solid. Formulas show which atoms are joined, and no multiple bonds.", "caveat": "In rev-vdW-DF2's tests of this slab with Cl, CO and an adatom, a finer k-mesh than the energies' moved an energy of adsorption by up to 0.005 eV (0.3%), a wider cell (where the site was the same) by 0.04 eV (2.4%), and more held layers by 0.09 eV (5.5%), where the percentages are of those energies' mean size. Its outer atoms shift off their symmetric places, in patterns that lie within 0.02 eV a cell of one another. The film is taken to be this form of the crystal, though it may grow in another, or be amorphous.", "series": ["Thermal ALD on tetragonal WSi₂(112) with SiH3N(CH3)2, in which the metal's precursor changes", "Thermal ALD on tetragonal WSi₂(112) from WF6, in which the co-reactant changes", "Thermal ALD from WF6 and SiH3N(CH3)2, in which the film or its face changes"], "conditions": "WF6 at 10 Pa for 2 s, then SiH3N(CH3)2 at 100 Pa for 10 s, each followed by 5 s in vacuum.", "method": {"slab": "The slab was cut from the crystal at rev-vdW-DF2's lattice (a = 3.226, c = 7.858 Å), and is 8.4 Å thick, with its lowest 57% of atoms held and Si outermost. In rev-vdW-DF2 it had the lowest surface energy of 19 endings of 9 low-index faces that aren't polar, each in its smallest cell, at chemical potentials midway between those of the film's equilibria with its two neighbouring solids.", "dft": "Plane-wave PAW DFT in our DFT code. Each adsorbed fragment and each step was calculated alone on a slab about 11 to 14 Å wide. Learned potentials proposed poses and paths, and rev-vdW-DF2 gave the structures and the adsorbates' harmonic vibrations. r²SCAN+rVV10, optB88-vdW and RPBE are single points on those. optB88-vdW is close kin to rev-vdW-DF2, so their agreement shows little. RPBE has no dispersion, and can leave a molecule unbound on those structures, which acts as a false barrier to its landing, so its kinetics means little for bulky precursors.", "network": "The steps were listed by rule: the loss of each ligand, the scissions of small fragments, chosen transfers of H and of ligands, and the ways to volatile products. A step outside that list may be faster. A metal complex or silane that any of our cycles doses is taken only in the pose in which it lands, even where a step makes it on the face. Some have a form that is lower by 0.2 to about 2 eV, so such a step can be far too slow. A larger ligand breaks down only by the one or two routes that a rough search with the learned potential PET-MAD found easiest, and takes H in one order. That choice matters: for one Ru precursor, adding other cycles' carbon fragments cut the growth 7 to 600 times, and the precursor's own deposition thousands of times.", "rates": "Harmonic transition-state theory, on the adsorbates' own modes less a saddle's lowest, with those under 50 cm⁻¹ raised to that, and ideal gases with their full entropy. There's no tunnelling, and equivalent paths count once. Diffusion and a molecule's landing in its adsorbed state are assumed to have no barrier. An atom joins or leaves a solid, with no barrier, as a bare adatom. On a flat face a lone one usually lies well above the solid, so the last ligand may leave more easily at a real step or island. A metal atom can also do so with one of the face's O, as at a kink, and in a further run with one halogen. Either can give etching, which may or may not be real. Where DFT's layers of a compound film's own elements, or of Al or Zn, gather into islands, atoms also pass straight between those and the solids, which can speed etching as well as growth, though a step's values are a lone adatom's. Other atoms first have to leave theirs.", "simulation": "Our own mean-field rate equations, with 15 sites a nm² and nothing fitted to measurements, ran from the clean face for up to 100 cycles. Residues can go on building up for thousands, so even a growth that isn't marked as still changing may later fall, or stop. By-products never return, one with a metal, Si or B but no C or H leaves no faster than its vapour pressure in that functional allows (where it isn't also a reactant, and the calculated solids and 100 Pa of O2 can make it up; RPBE's is often many powers of ten above the others', and can give false etching), and the face keeps its structure. In a cycle, residues stay on top and block the face, and a solid that their chemical potentials favour is only noted. The precursor was also run by itself, on the steps that all its cycles on this face share, and once more with its metal's carbides, nitrides, oxides and phosphides free to grow and one atomic layer of the film within reach. Any carbon of its own can also become graphite, with no barrier, in a third such run, and in no other. In those three its own O, and its N except on a nitride, are crowded as its other fragments are. No other solid has a surface of its own, so the model can miss the growth of an oxide that ends a real window. The cycles ended sooner only where they repeated exactly, or were very slow to integrate. Any others are marked as still changing if their deposit varied by over 5% plus 0.005 atoms a nm² in the last 30, unless they swing. A swing's mean can depend on the time steps. The metal and each calculated compound of the film's two elements can grow, with no barrier to nucleation or to mixing, though a bare metal atom reaches a compound only through its pure solid, and one atomic layer of the earlier film can react in each cycle, or in the whole of a reactant's run by itself. Many windows rest on that depth. Si or B that nothing takes up stays adsorbed, so its dose limits itself by assumption. Bare foreign adatoms that are under 1e-20 a site name no solid, unless the face also holds islands of them, or bare carbon chains.", "crowding": "A fragment's binding weakens as in DFT's layers of it, or of one with the same two or more atoms other than H, and steeply beyond the densest, which a small cell can make too sharp for a large ligand. Any other, and NH3, is raised by the layer's spreading pressure times its van der Waals footprint, and if it's volatile by at most its binding. Any attraction in DFT's layers is left out, unless single atoms gather into islands. A gas with a calculated vapour pressure counts as volatile above 1e-4 Pa, a sharp switch that can itself start or stop the growth. Only this cycle's own layers lend their curves, so another cycle on this face may crowd the same fragment differently. A molecule that may lie on top of the layer takes almost no room, so one that evaporates slowly can pile up past a layer. A metal complex's saddle is raised as its reactants are, and any other by the mean of its two sides. There are no hydrogen bonds between unlike species, so NH3 and H2O are hindered too much. In 5678 of our rev-vdW-DF2 calculations of a fragment or a saddle in a layer of another, made after this rule was chosen, the mean rise was 0.52 eV, and 0.80 eV by this rule, whose mean error was 0.50 eV (77% of the rises' mean size). 40% of those layers were of O, CO, Cl or F, and 75% on pure metals. A full layer can jam, since a step's products need their whole size in it, which can give a false lack of growth. Growth can be very sensitive to those sizes: making one residue 7% smaller cut one cycle's a hundredfold, and giving fragments that differ only in H their own sizes, in place of one, moved some onsets by over 200 K, in several functionals alike. The model also assumes that H crowds only H, that bare metal atoms crowd only each other, that a co-reactant's own O, N, halogen, Si, B, Al or Zn species crowd only each other (but for O beside a halide or oxide precursor), and that all the rest crowd each other. In DFT's layers those groups do crowd each other. The assumption stands in for a real layer's defects and for reactions on top of it, so the groups' amounts can add up to more than a real face holds. One further run has a single group. Where a layer was calculated in two cells, and its lone fragment binds more strongly in the wider one than in the narrower, that gain is left out, as is any smaller repulsion."}, "checks_against_measurements": ["This model missed our pass mark against published processes (70% of each outcome right, and temperatures within 50 K, better than guessing their median and 75% in order). So did an earlier version, whose cases guided its changes. It ran at its own doses, on flat faces, and is fitted to no case, but wasn't built blind to any. Growth counted, self-limited or not, at any temperature that the paper tried, unless one foreign solid stayed favoured. The figures are rev-vdW-DF2's. Its new cases are too few for a pass. Of 6 processes that grew the metal, it grew it in 3, but all of those are just old cases with one more dose. In 6 that grew an oxide or a nitride, it grew no metal, but nothing else either. For 7 precursors, its temperatures of decomposition were a mean 219 K from the published ones (42% of the absolute temperature; +162 K with its sign), or 120 K (23%; +40 K) if their carbon can become graphite, against 85 K for guessing their median. Many of the published ones are only upper bounds, and one is disputed. On the old cases, which are no test of the changes, it grew the metal in 19 of the 24 that did (RPBE in 4, and rev-vdW-DF2 in 2 if every adsorbate crowds every other), and wrongly in 3 of the 11 that didn't. It was off by 78 K (16%; +58 K) in 18 lowest reported temperatures of growth, against 47 K for guessing, and by 267 K (50%; +255 K) in 8 of decomposition, or 126 K (24%; +37 K) with graphite, against 86 K. Temperatures outside 50 to 650 °C count as those ends, and without graphite 9 of the 15 precursors didn't decompose below 650 °C. Most of the processes that grew the metal burn the ligands of Ru, Rh or Ir, and none confirms the model's growth from a chloride, or of a silicide or an aluminide.", "Every one was too far uphill in every method, so the methods' spread doesn't show this error. VASP repeated three of them in all but RPBE, and was a further 0.05 to 0.36 eV uphill (2% to 13% of the error). In rev-vdW-DF2, 93 differences between them of over 0.3 eV (5.1 on average) were 15% off, and 95% had the right sign. So rev-vdW-DF2 missed our pass mark (0.5 eV and 15%). For 3 that burn two precursors' ligands, the mean absolute error was 5.53 eV (8.9% of the mean size) in rev-vdW-DF2, 4.46 (7.1%) in r²SCAN+rVV10, 5.67 (9.1%) in optB88-vdW and 4.88 (7.8%) in RPBE. So rev-vdW-DF2 missed our pass mark (the same).", "Against 15 barriers of small molecules on Ru, Rh, Ir and NiAl, derived from measurements (three are those of functionals that match molecular beams, one of them RPBE), the mean absolute error was 0.41 eV (46% of the mean size) in rev-vdW-DF2, 0.50 (55%) in r²SCAN+rVV10, 0.35 (39%) in optB88-vdW and 0.16 (18%) in RPBE. On average rev-vdW-DF2 put the 7 from the gas 0.56 eV (77%) too low, the 5 splittings on the surface 0.29 eV (31%) too low and the 3 recombinations 0.28 eV (22%) too high. In rev-vdW-DF2, 29 differences between them of over 0.2 eV (0.87 on average) were 58% off, and 86% had the right sign. So rev-vdW-DF2 missed our pass mark (0.2 eV and 25%, with differences under 50% off and 85% right in sign). RPBE met it. Trends between faces are barely tested. No measured case had a halogen, a precursor or a large ligand, or was on Mo or a silicide.", "Against 9 binding energies of H, O and small molecules on Ru, Rh and Ir, derived from measurements, the mean absolute error was 0.33 eV (29% of the mean size) in rev-vdW-DF2, 0.49 (43%) in r²SCAN+rVV10, 0.33 (29%) in optB88-vdW and 0.29 (25%) in RPBE. In rev-vdW-DF2, all of them were too strong. RPBE's error is mostly that of NH₃ and two alkanes, which it binds too weakly or not at all. In rev-vdW-DF2, 7 differences between them of over 0.2 eV (0.61 on average) were 25% off, and 100% had the right sign. So rev-vdW-DF2 missed our pass mark (0.2 eV and 25%, with differences under 50% off and 85% right in sign). Trends between faces are barely tested. No measured case had a halogen, a precursor or a large ligand, or was on Mo or a compound."], "this_network": {"fragments": 72, "steps": {"with a saddle": 109, "with no saddle on their lowest proposed path": 4, "with an estimated top": 2, "dropped, since a fragment of theirs falls apart by itself": 1}, "layers": 17}, "how_steps_are_given": "Each functional's list is the reaction energy and the barrier (electronic, in eV), and log10 of the rate constant per second at 200, 300 and 400 °C. All are for the bare face, and count from reactants that lie apart, so crowding changes them. A rate is the constant times each reactant's coverage, and a landing's is for one site at its dose's pressure. The bonds and the prefactor are rev-vdW-DF2's, and the prefactor goes with the electronic barrier at 300 °C. The lists of fastest steps rank only scissions, chosen transfers and desorption, and not additions or most other reverse steps, which may be faster.", "cycle": {"simulation": "rev-vdW-DF2's at 325 °C", "outcome": "self-limited growth; a dose converts or removes nearly all of the main solid within reach, so the amounts may depend on that assumed depth", "its last cycle's balance for each W atom, to two figures, without traces but with side reactions, which an endless supply of gas can make huge": "WF6(g) + 3.8 SiH3N(CH3)2(g) → WSi2(s) + 1.1 SiF4(g) + 0.096 SiHF3(g) + 1.9 HN(CH3)2(g) + 1.9 CH3NCH2(g) + 0.5 SiF2(g) + 0.079 SiH3F(g) + 5.6 H2(g)", "route": "One closed route along that cycle's net flows, for one unit of WSi2. Others run beside it, so its net reaction needn't be the balance.", "net": {"reaction": "WF6(g) + 7/2 SiH3N(CH3)2(g) → WSi2(s) + 3/2 SiF4(g) + 7/2 HN(CH3)2(g) + 7/2 H2(g)", "electronic energy, and free energy at 200, 300 and 400 °C with each gas at 1 bar, in eV": {"rev-vdW-DF2": [-5.38, -7.29, -7.71, -8.13], "r²SCAN+rVV10": [-5.82, -7.74, -8.15, -8.57], "optB88-vdW": [-4.67, -6.59, -7.01, -7.43], "RPBE": [-5.17, -7.09, -7.51, -7.93]}, "agreement": "The functionals agree on the sign at 300 °C, where they differ by up to 1.14 eV, or 15% of its mean size.", "by_other_methods": {"about": "Enthalpy at 298 K, partly from measurement. The gases and the solid's free atoms are in each method, in Gaussians, with rev-vdW-DF2's vibrations. The atoms condense by their elements' measured enthalpies of sublimation (CRC Handbook, 2000), and a compound forms from its elements in rev-vdW-DF2. It has no spin–orbit coupling, whose lowering of a heavy atom would put deposition further downhill. No rate or simulation uses it. Against the tabulated enthalpies of 12 reductions of gaseous halides and oxides by H₂, the mean absolute error was 0.46 eV (20% of the mean size) in ωB97M-V, 0.55 (23%) in ωB97M(2) and 0.35 (15%) in CCSD(T). So ωB97M-V missed our pass mark (0.5 eV and 15%). On the 26 reactions by which the slabs' methods were checked, the mean absolute error was 0.72 eV (21% of the mean size) in ωB97M-V, 0.85 (25%) in ωB97M(2) and 0.32 (9.4%) in CCSD(T). On the 3 that burn ligands, the mean absolute error was 1.68 eV (2.7% of the mean size) in ωB97M-V, 1.68 (2.7%) in ωB97M(2) and 0.32 (2.1%) in CCSD(T) (on the 1 that gave a value). No scored case had Rh or Ir.", "enthalpy_at_25_°C_eV": {"CCSD(T)": -6.78, "ωB97M-V": -6.34, "ωB97M(2)": -5.93}}}, "doses": [{"dose": "WF6", "sum": "WF6(g) + 3/2 Si* → W(s) + 3/2 SiF4(g)", "steps": [{"step": "WF6(g) → WF6*", "rev-vdW-DF2": [-0.97, 0.0, 3.7, 3.6, 3.6], "r²SCAN+rVV10": [-1.44, 0.0, 3.7, 3.6, 3.6], "optB88-vdW": [-1.13, 0.0, 3.7, 3.6, 3.6], "RPBE": [-0.26, 0.0, 3.7, 3.4, 3.3]}, {"step": "WF6* → WF5* + F*", "rev-vdW-DF2": [-1.27, 0.08, 10.7, 10.9, 11.0], "r²SCAN+rVV10": [-1.25, 0.08, 10.7, 10.9, 11.0], "optB88-vdW": [-1.22, 0.11, 10.4, 10.6, 10.8], "RPBE": [-1.07, 0.29, 8.6, 9.1, 9.5], "bonds_at_the_saddle": "W–F 2.27 Å", "log10_prefactor": 11.6}, {"step": "WF5* → WF4* + F*", "note": "In DFT further bonds parted beyond its top.", "rev-vdW-DF2": [-0.78, 0.06, 12.2, 12.3, 12.4], "r²SCAN+rVV10": [-0.75, 0.11, 11.7, 11.9, 12.0], "optB88-vdW": [-0.77, 0.06, 12.2, 12.3, 12.4], "RPBE": [-0.89, 0.11, 11.7, 11.9, 12.0], "bonds_at_the_saddle": "W–F 2.63 Å", "log10_prefactor": 12.8}, {"step": "WF4* → WF3* + F*", "note": "Its lowest proposed path had no saddle. Any further barrier is the height of a pose on that path over the lowest one.", "rev-vdW-DF2": [-1.21, 0.0, 13.0, 13.1, 13.1], "r²SCAN+rVV10": [-1.41, 0.0, 13.0, 13.1, 13.1], "optB88-vdW": [-1.09, 0.0, 13.0, 13.1, 13.1], "RPBE": [-1.09, 0.0, 13.0, 13.1, 13.1], "log10_prefactor": 13.1}, {"step": "WF3* → WF2* + F*", "note": "In DFT further bonds parted beyond its top.", "rev-vdW-DF2": [-1.34, 0.03, 12.5, 12.5, 12.6], "r²SCAN+rVV10": [-1.37, 0.07, 12.1, 12.2, 12.3], "optB88-vdW": [-1.34, 0.02, 12.6, 12.6, 12.7], "RPBE": [-1.55, 0.0, 12.8, 12.8, 12.8], "bonds_at_the_saddle": "W–F 2.59 Å", "log10_prefactor": 12.8}, {"step": "WF2* → WF* + F*", "rev-vdW-DF2": [-1.3, 0.04, 11.9, 12.0, 12.0], "r²SCAN+rVV10": [-1.45, 0.03, 11.9, 12.0, 12.0], "optB88-vdW": [-1.3, 0.04, 11.8, 11.9, 12.0], "RPBE": [-1.38, 0.05, 11.8, 11.9, 11.9], "bonds_at_the_saddle": "W–F 2.00 Å", "log10_prefactor": 12.3}, {"step": "WF* → W* + F*", "rev-vdW-DF2": [0.49, 1.04, 1.4, 3.3, 4.7], "r²SCAN+rVV10": [0.5, 1.09, 0.9, 2.9, 4.3], "optB88-vdW": [0.48, 1.05, 1.3, 3.3, 4.6], "RPBE": [0.56, 1.16, 0.1, 2.3, 3.8], "bonds_at_the_saddle": "W–F 2.10 Å", "log10_prefactor": 12.5}, {"step": "Si* + F* → SiF*", "times": "3/2", "rev-vdW-DF2": [0.64, 1.33, -1.2, 1.3, 3.0], "r²SCAN+rVV10": [0.6, 1.56, -3.6, -0.7, 1.3], "optB88-vdW": [0.65, 1.32, -1.2, 1.3, 3.0], "RPBE": [0.67, 1.4, -2.0, 0.6, 2.4], "bonds_at_the_saddle": "F–Si 1.79 Å", "log10_prefactor": 12.9}, {"step": "SiF* + F* → SiF2*", "times": "3/2", "rev-vdW-DF2": [0.1, 0.81, 3.7, 5.2, 6.3], "r²SCAN+rVV10": [0.14, 0.86, 3.1, 4.7, 5.8], "optB88-vdW": [0.0, 0.8, 3.8, 5.3, 6.3], "RPBE": [0.16, 0.96, 2.0, 3.8, 5.1], "bonds_at_the_saddle": "Si–F 1.72 Å", "log10_prefactor": 12.3}, {"step": "SiF2* + F* → SiF3*", "times": "3/2", "rev-vdW-DF2": [0.06, 0.45, 7.5, 8.4, 9.0], "r²SCAN+rVV10": [0.14, 0.52, 6.7, 7.7, 8.4], "optB88-vdW": [0.01, 0.47, 7.3, 8.2, 8.8], "RPBE": [-0.12, 0.56, 6.4, 7.4, 8.1], "bonds_at_the_saddle": "Si–F 1.70 Å", "log10_prefactor": 12.3}, {"step": "SiF3* + F* → SiF4*", "times": "3/2", "note": "Its top is the highest of several saddles.", "rev-vdW-DF2": [1.05, -8.7, -5.1, -2.6], "r²SCAN+rVV10": [1.12, 2.08, -10.2, -6.3, -3.6], "optB88-vdW": [1.05, 1.95, -8.7, -5.1, -2.6], "RPBE": [1.0, 2.32, -12.6, -8.4, -5.4], "bonds_at_the_saddle": "Si–F 1.84 Å", "log10_prefactor": 12.0}, {"step": "SiF4* → SiF4(g)", "times": "3/2", "rev-vdW-DF2": [0.21, 0.21, 13.0, 13.1, 13.1], "r²SCAN+rVV10": [0.26, 0.26, 12.5, 12.8, 13.0], "optB88-vdW": [0.29, 0.29, 12.3, 12.6, 12.8], "RPBE": [-0.08, 0.0, 13.0, 13.1, 13.1], "log10_prefactor": 15.0}, {"step": "W* → W(s)", "reaction_energy_eV": {"rev-vdW-DF2": -1.45, "r²SCAN+rVV10": -1.53, "optB88-vdW": -1.44, "RPBE": -1.31}}]}, {"dose": "SiH3N(CH3)2", "sum": "W(s) + 7/2 SiH3N(CH3)2(g) → WSi2(s) + 7/2 HN(CH3)2(g) + 7/2 H2(g) + 3/2 Si*", "steps": [{"step": "SiH3N(CH3)2(g) → SiH3N(CH3)2*", "times": "7/2", "rev-vdW-DF2": [-1.31, 0.0, 5.0, 4.9, 4.9], "r²SCAN+rVV10": [-1.43, 0.0, 5.0, 4.9, 4.9], "optB88-vdW": [-1.33, 0.0, 5.0, 4.9, 4.9], "RPBE": [-0.24, 0.0, 1.5, 1.3, 1.2]}, {"step": "SiH3N(CH3)2* → SiH2N(CH3)2* + H*", "times": "7/2", "rev-vdW-DF2": [-1.08, 0.35, 8.9, 9.4, 9.7], "r²SCAN+rVV10": [-1.2, 0.39, 8.4, 9.0, 9.4], "optB88-vdW": [-1.0, 0.41, 8.2, 8.8, 9.2], "RPBE": [-1.12, 0.39, 8.5, 9.1, 9.5], "bonds_at_the_saddle": "Si–H 1.71 Å", "log10_prefactor": 12.4}, {"step": "SiH2N(CH3)2* → SiHN(CH3)2* + H*", "times": "7/2", "rev-vdW-DF2": [-0.09, 0.53, 8.1, 9.0, 9.6], "r²SCAN+rVV10": [-0.24, 8.4, 9.2, 9.8], "optB88-vdW": [0.0, 0.59, 7.5, 8.5, 9.2], "RPBE": [-0.12, 0.53, 8.1, 9.0, 9.7], "bonds_at_the_saddle": "Si–H 2.06 Å", "log10_prefactor": 13.7}, {"step": "SiHN(CH3)2* → N(CH3)2* + SiH*", "times": "7/2", "rev-vdW-DF2": [-0.02, 0.07, 12.4, 12.6, 12.6], "r²SCAN+rVV10": [-0.01, 0.11, 12.1, 12.2, 12.4], "optB88-vdW": [-0.14, 0.06, 12.5, 12.6, 12.7], "RPBE": [-0.23, 0.0, 13.0, 13.1, 13.1], "bonds_at_the_saddle": "N–Si 2.49 Å", "log10_prefactor": 13.2}, {"step": "SiH* → Si* + H*", "times": "7/2", "rev-vdW-DF2": [-0.42, 0.31, 10.1, 10.7, 11.0], "r²SCAN+rVV10": [-0.38, 0.47, 8.4, 9.3, 9.8], "optB88-vdW": [-0.35, 0.35, 9.7, 10.3, 10.7], "RPBE": [-0.48, 0.28, 10.4, 10.9, 11.2], "bonds_at_the_saddle": "Si–H 2.09 Å", "log10_prefactor": 13.4}, {"step": "N(CH3)2* + H* → HN(CH3)2*", "times": "7/2", "rev-vdW-DF2": [0.45, 1.42, -2.3, 0.3, 2.1], "r²SCAN+rVV10": [0.47, 1.55, -3.6, -0.8, 1.1], "optB88-vdW": [0.53, 1.51, -3.2, -0.4, 1.5], "RPBE": [0.55, 1.57, -3.8, -1.0, 1.0], "bonds_at_the_saddle": "N–H 1.53 Å", "log10_prefactor": 12.8}, {"step": "HN(CH3)2* → HN(CH3)2(g)", "times": "7/2", "rev-vdW-DF2": [1.44, 1.44, 2.7, 5.1, 6.8], "r²SCAN+rVV10": [1.62, 1.62, 0.8, 3.6, 5.5], "optB88-vdW": [1.45, 1.45, 2.6, 5.0, 6.7], "RPBE": [0.7, 0.7, 10.6, 11.6, 12.4], "log10_prefactor": 17.8}, {"step": "1/2 W(s) + Si* → 1/2 WSi2(s)", "times": "2", "reaction_energy_eV": {"rev-vdW-DF2": -0.52, "r²SCAN+rVV10": -0.62, "optB88-vdW": -0.48}}, {"step": "2 H* → H2*", "times": "7/2", "rev-vdW-DF2": [1.08, 1.73, -4.5, -1.4, 0.8], "r²SCAN+rVV10": [1.31, 1.92, -6.5, -3.0, -0.6], "optB88-vdW": [1.08, 1.8, -5.2, -2.0, 0.3], "RPBE": [1.06, 1.8, -5.1, -1.9, 0.3], "bonds_at_the_saddle": "H–H 0.95 Å", "log10_prefactor": 13.8}, {"step": "H2* → H2(g)", "times": "7/2", "rev-vdW-DF2": [0.06, 0.06, 11.3, 11.2, 11.2], "r²SCAN+rVV10": [0.06, 0.06, 11.4, 11.3, 11.2], "optB88-vdW": [0.08, 0.08, 11.1, 11.1, 11.1], "RPBE": [-0.02, 0.0, 12.2, 12.0, 11.8], "log10_prefactor": 11.8}]}]}, "competing_reactions": {"fastest_steps_of_each_reactant_and_ligand": {"WF6*": [{"step": "WF6* → WF5* + F*", "values": "as above"}, {"step": "WF6* → WF6(g)", "rev-vdW-DF2": [0.97, 0.97, 5.4, 7.1, 8.2], "r²SCAN+rVV10": [1.44, 1.44, 0.4, 3.0, 4.7], "optB88-vdW": [1.13, 1.13, 3.7, 5.7, 7.0], "RPBE": [0.26, 0.26, 13.0, 13.1, 13.1], "log10_prefactor": 15.6}, {"step": "WF6* + SiH3* → WF5* + SiH3F*", "note": "Its top isn't a converged saddle, but is held where a learned potential's was.", "rev-vdW-DF2": [-0.06, 5.8, 6.7, 7.4], "r²SCAN+rVV10": [0.14, 0.62, 4.7, 5.8, 6.6], "optB88-vdW": [-0.02, 0.63, 4.6, 5.8, 6.6], "RPBE": [0.17, 0.69, 4.0, 5.2, 6.1], "log10_prefactor": 11.3}], "SiH3N(CH3)2*": [{"step": "SiH3N(CH3)2* → SiH2N(CH3)2* + H*", "values": "as above"}, {"step": "SiH3N(CH3)2* → N(CH3)2* + SiH3*", "rev-vdW-DF2": [-0.57, 0.61, 6.3, 7.4, 8.2], "r²SCAN+rVV10": [-0.62, 0.7, 5.3, 6.6, 7.4], "optB88-vdW": [-0.61, 0.64, 5.9, 7.1, 7.9], "RPBE": [-0.98, 0.63, 6.1, 7.2, 8.0], "bonds_at_the_saddle": "N–Si 2.19 Å", "log10_prefactor": 12.7}, {"step": "SiH3N(CH3)2* → SiH3N(CH3)2(g)", "rev-vdW-DF2": [1.31, 1.31, 5.0, 7.2, 8.7], "r²SCAN+rVV10": [1.43, 1.43, 3.8, 6.2, 7.9], "optB88-vdW": [1.33, 1.33, 4.8, 7.0, 8.6], "RPBE": [0.24, 0.24, 13.0, 13.1, 13.1], "log10_prefactor": 18.8}]}, "the_precursor_alone": {"about": "One dose and purge of the precursor on the clean face at 400 °C, in rev-vdW-DF2's simulation.", "gases_given_off_less_taken_up_per_nm2": {"WF6(g)": -7.7, "SiF4(g)": 5.5, "SiF2(g)": 4.5, "WF5(g)": 0.24}, "left_on_each_nm2": {"F*": 14}, "one_of_its_routes": "WF6(g) → W(s) + 6 F*", "steps": [{"step": "WF6(g) → WF6*", "values": "as above"}, {"step": "WF6* → WF5* + F*", "values": "as above"}, {"step": "WF5* → WF4* + F*", "values": "as above"}, {"step": "WF4* → WF3* + F*", "values": "as above"}, {"step": "WF3* → WF2* + F*", "values": "as above"}, {"step": "WF2* → WF* + F*", "values": "as above"}, {"step": "WF* → W* + F*", "values": "as above"}, {"step": "W* → W(s)", "values": "as above"}]}, "by_thermodynamics": {"about": "Each reactant's most favourable overall reaction by itself or with the film, whatever its rate, among the calculated solids and this network's gases, by rev-vdW-DF2's free energy at 300 °C.", "WF6": {"reaction": "3/4 WSi2(s) + WF6(g) → 7/4 W(s) + 3/2 SiF4(g)", "electronic energy, and free energy at 200, 300 and 400 °C with each gas at 1 bar, in eV": {"rev-vdW-DF2": [-3.95, -4.28, -4.35, -4.42], "r²SCAN+rVV10": [-4.36, -4.69, -4.76, -4.83], "optB88-vdW": [-4.1, -4.43, -4.5, -4.57], "RPBE": [-3.77, -4.1, -4.17, -4.24]}, "agreement": "The functionals agree on the sign at 300 °C, where they differ by up to 0.59 eV, or 13% of its mean size."}, "SiH3N(CH3)2": {"reaction": "7/12 WSi2(s) + SiH3N(CH3)2(g) → 1/4 Si3N4(s) + 17/12 SiC(s) + 7/12 WC(s) + 9/2 H2(g)", "electronic energy, and free energy at 200, 300 and 400 °C with each gas at 1 bar, in eV": {"rev-vdW-DF2": [-1.58, -3.85, -4.18, -4.51], "r²SCAN+rVV10": [-1.62, -3.89, -4.21, -4.55], "optB88-vdW": [-1.8, -4.07, -4.4, -4.74], "RPBE": [-0.4, -2.67, -3.0, -3.33]}, "agreement": "The functionals agree on the sign at 300 °C, where they differ by up to 1.40 eV, or 35% of its mean size."}}, "decomposition_in_the_gas": {"method": "Single points in Gaussian bases in our DFT code, on PBE0-D3(BJ) structures, for the single steps that a search with the learned potential OrbMol-v2 found likeliest. Saddles have transition-state theory's rates, and bonds that break without one a ceiling, from rejoining at every collision. The rates are for 10 Pa of the vapour in 100 Pa of N2, and are forward ones alone, so less is lost where the products rejoin. Surfaces, chains and routes of several steps aren't counted, and can be far faster. Against 5 measured rates of silanes' and aluminium alkyls' eliminations at high pressure, the rates were off by a mean factor of 18.1 in ωB97M-V, 19.8 in PBE0-D3(BJ) and 86.0 in r²SCAN-D4. As free-energy barriers, in ωB97M-V, 8 differences between them of over 0.2 eV (0.68 on average) were 29% off, and 100% had the right sign. So ωB97M-V missed our pass mark (tenfold, with differences under 50% off and 85% right in sign). No transition metal's rate was checked, nor the slowing at low pressure. These rates aren't in the simulation.", "WF6": {"fastest_at_400_°C": "WF6 → WF5 + F", "log10 of a ceiling on the calculated channels' forward rate per second at 200, 300 and 400 °C": {"ωB97M-V": [-33.5, -24.4, -18.0], "PBE0-D3(BJ)": [-33.9, -24.7, -18.2], "r²SCAN-D4": [-38.8, -28.7, -21.6], "ωB97M(2)": [-34.9, -25.5, -18.9], "CCSD(T)": [-35.2, -25.7, -19.1]}}, "SiH3N(CH3)2": {"fastest_at_400_°C": "SiH3N(CH3)2 → SiHN(CH3)2 + H2", "log10 of the calculated channels' forward rate per second at 200, 300 and 400 °C": {"ωB97M-V": [-14.8, -9.8, -6.3], "PBE0-D3(BJ)": [-13.4, -8.7, -5.3], "r²SCAN-D4": [-12.9, -8.3, -4.9], "ωB97M(2)": [-15.8, -10.6, -7.0], "CCSD(T)": [-15.0, -10.0, -6.5]}}}}, "simulated_growth": {"about": "Simulated every 25 °C. Growth is the metal's atoms a nm² in the last cycle, and counts from 0.15. It's unlimited, as in chemical vapour deposition, if it's over 30 or if a dose of the precursor by itself still deposits over a quarter as much after 200 to 1,900 s of it, on the shared steps, which lack any traps or routes that this cycle's add. That deposit may then still be changing, by tenfold or more. What one reactant deposits otherwise is named at about that share, and etching is a net loss of the metal. Such rates assume an endless supply of gas. Self-limited growth needn't be saturated, since the cycle may clear the residues that stop a reactant by itself. A window is where growth is self-limited, the metal's share of the deposit is within 9 at.% of the film's, the precursor doesn't go on depositing with its residues, and no foreign solid is named. One is named only if it's favoured at the end of every dose (in unlimited growth, of the precursor's), among the elements and the incomplete set of compounds, nearly all binary, that were calculated. The face also has to hold over one atom a nm² of each of its foreign elements, even if only in whole ligands, so a solid may be favoured within a window too. Of several, the one that gains most for each of its atoms is named, though another may be more stable. All four functionals put every checked deposition from a halide, a carbonyl or RuO4 too far uphill, by about half of its enthalpy's mean size, so a lack of growth, or etching, may be false even where they agree.", "doubt": "At 125 °C in rev-vdW-DF2; 150 °C in optB88-vdW, where no growth is given, W starts to deposit within 200 more cycles, though perhaps not as the pure film. A functional was run so long at one temperature at most, so growth may start late at others too. In rev-vdW-DF2 at 325 to 400 °C a dose converts or removes nearly all of the main solid in the one layer within reach, so with a deeper reach it might go on. Near or below the simulated amounts of F* and Si*, DFT's layers rebuild the face or react, so their saturation is unsure, and a real face may go on reacting.", "rev-vdW-DF2": {"°C": [100, 150, 200, 250, 300, 350, 400], "W in a cycle": [0.058, 0.45, 1.9, 6.2, 8.0, 15, 12], "Si in a cycle": [-0.025, 0.0076, 2.0, 12, 16, 30, 25], "W from the precursor alone": [0.0092, 0.019, 0.029, 0.0075, 0, 0, -0.0064], "still_changing_in_the_last_cycle": "100 to 125 °C", "earlier_cycles_that_did_grow_where_the_last_doesn't,_if_ten_or_more": {"125 °C": 30}, "at_125_°C_where_the_cycles_give_no_growth": {"left_on_each_nm2": {"F*": 12, "H*": 9.7, "SiF3*": 4.7, "SiF2N(CH3)2*": 0.12}, "W in a cycle, as the mean of the last 20 of 200 more": 0.17, "most_limiting_step": "SiF3* + H* → SiHF3*, in the dose and purge of SiH3N(CH3)2. Its barrier on the bare face is 1.68 eV. Made ten times faster both ways, it raises the growth a few cycles later from 0.086 to 0.21, the most of 22 tried that pile up no residue. Over the last 20 of 200 more cycles the mean growth is 0.31 with that haste, and 0.17 without."}}, "r²SCAN+rVV10": {"outcomes": {"50 to 175 °C": "no growth of WSi2", "200 to 275 °C": "self-limited growth, off the film's composition", "400 to 650 °C": "self-limited growth; a dose converts or removes nearly all of the main solid within reach, so the amounts may depend on that assumed depth"}, "°C": [100, 150, 200, 250, 300, 350, 400], "W in a cycle": [0, 0.068, 0.36, 1.6, 7.5, 8.8, 17], "Si in a cycle": [0, -0.012, 0, 0.034, 15, 18, 34], "W from the precursor alone": [0.013, 0, 0.0054, 0.021, 0, 0, 0], "still_changing_in_the_last_cycle": "200 °C", "earlier_cycles_that_did_grow_where_the_last_doesn't,_if_ten_or_more": {"175 °C": 35}, "at_175_°C_where_the_cycles_give_no_growth": {"left_on_each_nm2": {"F*": 16, "H*": 9.7, "SiF3*": 4.6, "SiF2N(CH3)2*": 0.2}, "most_limiting_step": "SiF3* + N(CH3)2* → SiF3N(CH3)2*, in the dose and purge of SiH3N(CH3)2. Its barrier on the bare face is 1.31 eV. Made ten times faster both ways, it raises the growth a few cycles later from 0.073 to 0.15, the most of 22 tried that pile up no residue. Over the last 20 of 200 more cycles the mean growth is 0.37 with that haste, and 0.13 without."}}, "optB88-vdW": {"outcomes": {"50 to 150 °C": "no growth of WSi2", "175 to 225 °C": "self-limited growth, off the film's composition", "275 to 300 °C": "self-limited growth, with solid Si3N4 favoured", "325 to 650 °C": "self-limited growth; a dose converts or removes nearly all of the main solid within reach, so the amounts may depend on that assumed depth"}, "°C": [100, 150, 200, 250, 300, 350, 400], "W in a cycle": [0, 0.038, 1.1, 8.6, 9.4, 14, 13], "Si in a cycle": [0, -0.035, 0, 17, 19, 28, 26], "W from the precursor alone": [0.013, 0, 0, 0.0078, 0, 0, 0], "still_changing_in_the_last_cycle": "75 to 100, 150 and 300 to 325 °C", "earlier_cycles_that_did_grow_where_the_last_doesn't,_if_ten_or_more": {"100 °C": 10, "125 °C": 13}, "at_150_°C_where_the_cycles_give_no_growth": {"left_on_each_nm2": {"F*": 17, "H*": 9.7, "SiF3*": 4.9}, "W in a cycle, as the mean of the last 20 of 200 more": 0.22, "most_limiting_step": "SiF3* + H* → SiHF3*, in the dose and purge of SiH3N(CH3)2. Its barrier on the bare face is 1.71 eV. Made ten times faster both ways, it raises the growth a few cycles later from 0.091 to 0.38, the most of 26 tried that pile up no residue. Over the last 20 of 200 more cycles the mean growth is 0.38 with that haste, and 0.22 without."}}, "RPBE": {"outcomes": {"50 to 375 °C": "no growth of WSi2", "400 to 650 °C": "self-limited growth, off the film's composition"}, "°C": [100, 150, 200, 250, 300, 350, 400], "W in a cycle": [0, 0, 0, 0.018, 0.057, 0.098, 0.17], "Si in a cycle": [0, 0, -0.0056, -0.017, -0.026, 0, 0], "W from the precursor alone": [0, 0, 0, 0.011, 0, 0, 0], "still_changing_in_the_last_cycle": "325 to 350 °C", "earlier_cycles_that_did_grow_where_the_last_doesn't,_if_ten_or_more": {"375 °C": 48}, "at_375_°C_where_the_cycles_give_no_growth": {"left_on_each_nm2": {"F*": 4.3, "H*": 0.69}, "most_limiting_step": "SiH3N(CH3)2* → SiH2N(CH3)2* + H*, in the dose and purge of SiH3N(CH3)2. Its barrier on the bare face is 0.39 eV. Made ten times faster both ways, it raises the growth a few cycles later from 0.13 to 0.23, the most of 22 tried that pile up no residue. Over the last 20 of 200 more cycles the mean growth is 0.47 with that haste, and 0.13 without."}}, "rev-vdW-DF2, if every adsorbate crowds every other": {"50 to 325 °C": "no growth of WSi2", "400 to 475 °C": "no growth of WSi2", "500 to 650 °C": "etching"}, "rev-vdW-DF2, if a metal atom can join or leave the film with one halogen, as at a kink": {"50 to 125 °C": "no growth of WSi2", "150 to 200 °C": "self-limited growth, off the film's composition", "300 °C": "self-limited growth, with solid Si3N4 favoured", "325 to 650 °C": "self-limited growth; a dose converts or removes nearly all of the main solid within reach, so the amounts may depend on that assumed depth"}}, "one_simulated_cycle": {"about": "Cycle 100 of rev-vdW-DF2's simulation at 325 °C, on each nm². Only the largest amounts are given.", "doses": [{"dose": "WF6", "gases_given_off_less_taken_up": {"SiF4(g)": 16, "WF6(g)": -14, "SiF2(g)": 3.0, "SiHF3(g)": 0.62, "C2H2(g)": 0.12, "H2(g)": 0.037, "WF5(g)": 0.013}, "left_after_its_purge": {"F*": 5.1, "SiF3*": 3.0, "N*": 0.85, "H*": 0.48}, "change_in_solids": {"W(s)": 20, "WSi2(s)": -5.0}}, {"dose": "SiH3N(CH3)2", "gases_given_off_less_taken_up": {"H2(g)": 81, "SiH3N(CH3)2(g)": -56, "HN(CH3)2(g)": 28, "CH3NCH2(g)": 27, "SiF2(g)": 4.2, "SiH3F(g)": 1.1, "SiHF3(g)": 0.78}, "left_after_its_purge": {"Si*": 13, "H*": 1.2, "F*": 1.1, "N*": 0.84, "CH*": 0.23}, "change_in_solids": {"WSi2(s)": 20, "W(s)": -20}}]}, "simulated_window_up_to_400_°C": {"rev-vdW-DF2": "225 to 275 and 325 to 400 °C", "r²SCAN+rVV10": "300 to 400 °C", "optB88-vdW": "250 and 325 to 400 °C", "RPBE": "none", "agreement": "The functionals disagree on whether there is one.", "rev-vdW-DF2, if every adsorbate crowds every other": "350 to 375 °C", "rev-vdW-DF2, if a metal atom can join or leave the film with one halogen, as at a kink": "225 to 275 and 325 to 400 °C", "self-limited growth, without the window's other conditions": {"rev-vdW-DF2": "150 to 400 °C", "r²SCAN+rVV10": "200 to 400 °C", "optB88-vdW": "175 to 400 °C", "RPBE": "400 °C"}}}